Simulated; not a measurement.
{"material": "amorphous SiO₂/largely crystalline HfO₂ with an oxide layer of 50% Al and 50% Dy, at 3.6×10¹⁴ cations/cm²", "family": "thinner and thicker dipole layers between amorphous silica and largely crystalline hafnia", "design": {"dopant": "Al", "codopant": "Dy", "share": 50, "cations": 4}, "added_cations_1e14_per_cm2": {"Al": 1.81, "Dy": 1.81}, "method": "Learned potentials made this structure. NEP89 quenched the two films, and PET-MAD relaxed them, and then, with every mass set to 25 u, melted the middle of the stack at 5000 K, held it at 3200 K for 4.5 ps, cooled it to 1400 K in 9 ps and then to 100 K, and relaxed it. r²SCAN in our DFT code at 500 eV (PAW, Γ point, dipole correction) then relaxed it for up to 12 steps, towards 0.12 eV/Å. Atoms tagged 0 stayed where the potentials put them, and those tagged 2 moved as one body. The undoped stacks' and crystalline oxides' values were calculated beforehand in our DFT code, with the same PAW files. A threshold shift is the vacuum step of a blank, which is the same stack with a layer of HfO₂, less this stack's. The learned potential is poor for open 4f shells, so it melted Y in place of Dy, and only the DFT relaxation tells the two apart. There Dy is trivalent, with its 4f electrons held in the core, so their levels are left out of the gap. The blank's layer has as many cations as this one. What HSE06 adds to the blank is taken from a blank with eight. No cell was tested for whether bonds still join the silica to the hafnia.", "check_against_measurements": "At this dose the method failed its check. With La, Al and Y, mean shifts from the blank were 0.165 V off, where predicting no shift gives 0.166, though the three came out in the measured order. From the stack with no layer, which wasn't the check's zero, they were 0.05 V off. The measured values were interpolated or scaled from other doses, and the other elements and quantities are unchecked at this one. Measured with Al alone, in other stacks: +40 mV for each 10¹⁴/cm² (Suarez-Segovia et al., IEEE Electron Device Letters), and +0.12 V for 0.56 nm of its oxide (Zheng et al., IEEE Transactions on Electron Devices, 2022). Measured with Dy alone, in other stacks: about −0.25 V from a 1 nm cap, of which an unknown share reached the interface (Van Elshocht et al., Journal of Vacuum Science and Technology B 27, 209, 2009).", "limits": "There is no silicon channel, gate metal or fixed charge, and the layer was put at the interface by hand. The potentials have no explicit long-range electrostatics. PET-MAD's energies favour large dipoles more than r²SCAN's do, so it probably exaggerates differences between layers. The slab's free faces can set its gap. The melt's height is fixed by an assumed volume for each oxide, which the added thickness mostly repeats.", "note": "This is one small glass. Its step scatters from glass to glass by 0.6 to 1.2 V, depending on the layer, so only the mean of many is a prediction. A state's shares are as our DFT code divides it among the atoms, and another division would give other shares.", "caution": "Some of these results are doubtful; see the notes after them.", "zero_of_the_shifts": "The blank only adds HfO₂ to HfO₂, which should shift nothing, yet its vacuum step lies 0.21 ± 0.05 V from that of the stack with no layer, for an unknown cause. So the zero of these shifts is unsure by about that much, and those from the blank were mostly more negative than the measured ones. This layer's mean shift is negative from the blank and positive from the stack with no layer, so the calculation doesn't show which way it moves a threshold.", "threshold_shift_of_all_cells_V": {"mean": -0.112, "standard_error": 0.088, "cells": 124, "mean_from_the_stack_with_no_layer": 0.103}, "r2SCAN": {"vacuum_step_hafnia_less_silica_eV": -0.174, "slab_gap_eV": 3.763, "highest_filled_state_shares": {"Si": 0.0, "O": 0.95, "Hf": 0.05, "Dy": 0.0, "Al": 0.0}, "lowest_empty_state_shares": {"Si": 0.09, "O": 0.63, "Hf": 0.12, "Dy": 0.14, "Al": 0.02}, "threshold_shift_V": -1.99, "largest_force_left_eV_per_angstrom": 0.141, "dopants": {"Al": {"effective_coordination_number": 4.43, "oxygen_bond_angstrom": 1.804, "share_of_its_oxygens_on_Si": 0.5, "share_of_its_oxygens_on_Hf": 0.62}, "Dy": {"effective_coordination_number": 4.16, "oxygen_bond_angstrom": 2.207, "share_of_its_oxygens_on_Si": 0.67, "share_of_its_oxygens_on_Hf": 0.78}}, "Si_O_Si_bridges": 41, "oxygens_on_one_Si": 14, "O_O_bonds": 0}, "structure_from_the_learned_potentials": {"cell_angstrom": [10.5, 10.5, 28.0], "elements": "Si Si O O Si O Si O O O O O Si O O O Si O O O O Si O O Si O O O O O Si O O O O O O Si O O Si O O O Si O O O O O O Si O Si O O O Si O Si Si O Si Si Si Si Si O Si O Si O O O O Hf O Hf O O Hf O O Hf Hf Hf O Hf Hf O Hf O O O O O O O O Hf Hf O O O Hf Hf O Hf O O O O O Hf O O Hf Hf O O O Hf O O O O O Hf O O O Hf Hf O O O O Hf Hf Hf O O O O Dy O Al O O O O Al O Dy", "tags": "1110110010101001010011110011100110001110111001110010000001111010000001102221222211111211211112222121222122122211211222111121112111222122112121211111111111", "positions_angstrom": [[3.802, 9.046, 18.17], [9.697, 4.346, 11.569], [9.233, 7.89, 10.127], [8.092, 8.083, 7.921], [0.095, 2.429, 9.193], [1.614, 5.89, 18.254], [3.524, 4.917, 7.946], [3.116, 3.634, 7.002], [1.758, 9.549, 10.228], [4.098, 6.416, 5.454], [3.98, 3.06, 11.481], [0.769, 2.7, 6.025], [0.748, 0.155, 10.889], [2.774, 8.664, 6.424], [2.64, 6.227, 7.587], [7.626, 1.626, 9.959], [5.498, 5.743, 6.087], [10.425, 3.45, 10.433], [1.29, 6.825, 5.499], [4.812, 10.078, 6.018], [4.105, 8.182, 10.19], [4.365, 4.467, 10.7], [10.39, 5.785, 11.542], [3.859, 0.269, 10.974], [6.309, 0.128, 6.213], [5.06, 5.32, 7.593], [5.106, 8.174, 12.575], [4.233, 5.837, 11.571], [3.323, 4.57, 9.49], [6.863, 2.955, 7.656], [2.055, 2.389, 6.981], [5.123, 1.924, 9.392], [1.519, 4.501, 14.779], [10.346, 6.828, 7.84], [1.585, 2.335, 8.54], [8.13, 5.674, 8.934], [9.994, 6.212, 14.341], [7.443, 1.037, 11.501], [5.916, 1.381, 11.908], [6.619, 6.899, 6.03], [1.142, 6.059, 14.615], [10.349, 0.91, 9.738], [6.483, 6.829, 10.736], [3.594, 10.123, 8.454], [2.75, 7.057, 6.193], [8.098, 4.621, 11.343], [5.89, 4.408, 10.131], [7.587, 9.877, 11.33], [6.418, 1.572, 5.453], [9.166, 7.465, 5.599], [8.319, 1.553, 12.724], [3.431, 10.082, 6.847], [10.021, 4.987, 6.088], [7.791, 7.989, 6.313], [2.642, 0.963, 6.483], [6.151, 4.342, 5.479], [6.517, 0.387, 7.798], [4.966, 7.283, 11.245], [1.516, 7.062, 13.308], [3.346, 9.614, 9.951], [4.675, 1.649, 10.926], [9.66, 3.036, 8.009], [7.17, 5.395, 10.256], [9.029, 7.041, 8.76], [10.364, 6.546, 6.229], [6.956, 3.012, 6.023], [6.589, 1.735, 8.683], [8.534, 3.008, 5.626], [9.867, 3.431, 6.434], [9.951, 3.58, 13.0], [8.873, 8.895, 11.337], [7.341, 9.453, 5.76], [6.182, 7.316, 22.54], [8.574, 9.065, 20.533], [3.375, 0.315, 22.488], [6.394, 3.796, 16.545], [5.853, 2.066, 20.729], [9.991, 0.312, 21.018], [6.182, 0.316, 22.541], [3.325, 9.066, 20.531], [0.544, 4.154, 17.296], [1.884, 7.006, 15.733], [2.191, 10.083, 14.9], [3.474, 2.03, 18.287], [8.761, 2.135, 18.393], [7.326, 9.065, 22.118], [0.054, 1.421, 14.671], [6.028, 7.103, 16.767], [4.74, 7.315, 21.014], [4.426, 7.476, 18.573], [6.047, 0.327, 16.508], [4.873, 1.991, 16.826], [8.69, 7.928, 12.659], [5.853, 5.565, 20.728], [3.324, 2.066, 20.531], [0.933, 0.312, 22.544], [3.324, 5.568, 20.532], [2.214, 8.853, 17.862], [8.623, 3.816, 22.492], [0.744, 7.503, 17.485], [2.078, 5.562, 22.119], [6.182, 3.816, 22.542], [0.603, 9.064, 20.731], [6.476, 9.957, 14.744], [7.327, 5.564, 22.119], [2.078, 2.063, 22.119], [2.497, 3.713, 17.54], [7.327, 2.064, 22.119], [0.932, 3.813, 22.547], [3.373, 3.815, 22.487], [5.26, 7.37, 14.922], [4.512, 9.212, 16.644], [8.574, 2.066, 20.534], [6.753, 8.291, 13.865], [9.804, 0.395, 18.916], [3.374, 7.316, 22.49], [9.99, 7.313, 21.019], [4.741, 3.816, 21.015], [6.973, 8.584, 17.68], [7.132, 3.186, 18.168], [7.747, 7.35, 15.267], [3.53, 5.35, 18.364], [0.602, 5.563, 20.732], [4.332, 0.051, 18.749], [1.425, 1.231, 11.844], [7.025, 1.989, 15.498], [0.602, 2.064, 20.734], [8.708, 2.482, 14.51], [10.095, 3.663, 18.915], [9.827, 7.609, 18.862], [0.934, 7.313, 22.544], [2.079, 9.062, 22.118], [9.99, 3.813, 21.02], [10.088, 5.814, 16.705], [8.623, 7.316, 22.493], [8.623, 0.314, 22.491], [7.333, 5.613, 16.97], [8.706, 9.247, 18.378], [4.742, 0.317, 21.016], [0.863, 0.212, 16.128], [5.852, 9.066, 20.728], [7.628, 0.512, 17.675], [8.574, 5.567, 20.534], [7.932, 4.304, 14.978], [1.342, 2.592, 13.422], [1.852, 1.251, 17.423], [10.256, 6.972, 12.768], [4.843, 5.307, 16.817], [10.215, 9.694, 11.713], [9.658, 2.744, 16.584], [10.123, 9.191, 16.742], [8.627, 5.847, 15.645], [4.511, 3.725, 18.975], [3.288, 8.319, 14.554]]}, "structure_after_r2SCAN": {"cell_angstrom": [10.5, 10.5, 28.0], "elements": "Si Si O O Si O Si O O O O O Si O O O Si O O O O Si O O Si O O O O O Si O O O O O O Si O O Si O O O Si O O O O O O Si O Si O O O Si O Si Si O Si Si Si Si Si O Si O Si O O O O Hf O Hf O O Hf O O Hf Hf Hf O Hf Hf O Hf O O O O O O O O Hf Hf O O O Hf Hf O Hf O O O O O Hf O O Hf Hf O O O Hf O O O O O Hf O O O Hf Hf O O O O Hf Hf Hf O O O O Dy O Al O O O O Al O Dy", "tags": "1110110010101001010011110011100110001110111001110010000001111010000001102221222211111211211112222121222122122211211222111121112111222122112121211111111111", "positions_angstrom": [[4.492, 8.801, 18.242], [9.803, 4.304, 11.52], [9.316, 7.934, 10.072], [8.092, 8.083, 7.921], [0.088, 2.359, 9.153], [2.359, 5.709, 17.96], [3.524, 4.917, 7.946], [3.116, 3.634, 7.002], [1.848, 9.476, 10.208], [4.098, 6.416, 5.454], [4.038, 3.041, 11.507], [0.769, 2.7, 6.025], [0.842, 0.143, 10.762], [2.774, 8.664, 6.424], [2.64, 6.227, 7.587], [7.66, 1.568, 9.916], [5.498, 5.743, 6.087], [10.412, 3.353, 10.382], [1.29, 6.825, 5.499], [4.812, 10.078, 6.018], [4.238, 8.167, 10.217], [4.428, 4.46, 10.712], [10.458, 5.747, 11.358], [3.979, 0.216, 10.979], [6.309, 0.128, 6.213], [5.06, 5.32, 7.593], [5.257, 8.157, 12.644], [4.316, 5.821, 11.591], [3.381, 4.563, 9.499], [6.863, 2.955, 7.656], [2.055, 2.389, 6.981], [5.143, 1.937, 9.407], [1.96, 4.427, 14.663], [10.346, 6.828, 7.84], [1.585, 2.335, 8.54], [8.13, 5.674, 8.934], [10.39, 6.087, 14.254], [7.536, 0.996, 11.468], [6.018, 1.375, 11.902], [6.619, 6.899, 6.03], [1.565, 5.989, 14.426], [10.374, 0.804, 9.598], [6.591, 6.793, 10.84], [3.594, 10.123, 8.454], [2.75, 7.057, 6.193], [8.183, 4.573, 11.372], [5.954, 4.388, 10.152], [7.715, 9.832, 11.377], [6.418, 1.572, 5.453], [9.166, 7.465, 5.599], [8.491, 1.575, 12.596], [3.431, 10.082, 6.847], [10.021, 4.987, 6.088], [7.791, 7.989, 6.313], [2.642, 0.963, 6.483], [6.151, 4.342, 5.479], [6.517, 0.387, 7.798], [5.061, 7.273, 11.317], [1.803, 6.872, 13.04], [3.436, 9.572, 9.958], [4.746, 1.623, 10.946], [9.66, 3.036, 8.009], [7.244, 5.362, 10.304], [9.029, 7.041, 8.76], [10.364, 6.546, 6.229], [6.956, 3.012, 6.023], [6.589, 1.735, 8.683], [8.534, 3.008, 5.626], [9.867, 3.431, 6.434], [10.254, 3.567, 12.908], [9.043, 8.892, 11.333], [7.341, 9.453, 5.76], [7.047, 7.107, 22.401], [9.439, 8.856, 20.394], [4.239, 0.106, 22.348], [7.038, 3.568, 16.628], [6.718, 1.857, 20.59], [10.856, 0.103, 20.879], [7.046, 0.107, 22.401], [4.19, 8.858, 20.391], [1.276, 4.023, 17.13], [2.352, 6.984, 15.469], [2.626, 10.114, 14.864], [4.188, 1.802, 18.202], [9.573, 1.921, 18.318], [8.191, 8.856, 21.978], [0.521, 1.329, 14.337], [6.614, 6.937, 16.667], [5.605, 7.107, 20.874], [5.238, 7.262, 18.54], [6.742, 0.016, 16.619], [5.62, 1.763, 16.802], [8.995, 7.854, 12.606], [6.718, 5.356, 20.589], [4.189, 1.858, 20.392], [1.797, 0.103, 22.404], [4.189, 5.36, 20.392], [2.924, 8.523, 17.95], [9.487, 3.608, 22.353], [1.424, 7.37, 17.337], [2.942, 5.354, 21.979], [7.046, 3.608, 22.403], [1.467, 8.855, 20.591], [6.937, 9.708, 14.736], [8.192, 5.356, 21.979], [2.942, 1.854, 21.979], [3.191, 3.466, 17.523], [8.191, 1.856, 21.979], [1.797, 3.605, 22.407], [4.238, 3.606, 22.347], [5.716, 7.128, 14.869], [5.078, 8.962, 16.632], [9.439, 1.858, 20.395], [7.117, 8.077, 13.793], [10.637, 0.167, 18.755], [4.239, 7.107, 22.35], [10.855, 7.104, 20.879], [5.606, 3.608, 20.875], [7.64, 8.539, 17.415], [8.016, 3.074, 18.135], [8.188, 7.102, 15.13], [4.246, 5.114, 18.263], [1.467, 5.354, 20.592], [5.178, -0.181, 18.646], [1.581, 1.304, 11.538], [7.796, 1.64, 15.609], [1.466, 1.855, 20.594], [9.193, 2.267, 14.365], [10.889, 3.502, 18.774], [10.553, 7.425, 18.731], [1.799, 7.104, 22.404], [2.944, 8.853, 21.978], [10.855, 3.604, 20.88], [10.699, 5.644, 16.601], [9.488, 7.107, 22.354], [9.488, 0.105, 22.352], [7.934, 5.488, 16.994], [9.409, 9.082, 18.272], [5.606, 0.108, 20.876], [1.305, 0.304, 16.088], [6.717, 8.857, 20.588], [8.276, 0.351, 17.875], [9.439, 5.359, 20.394], [8.529, 4.045, 15.092], [1.722, 2.623, 13.163], [2.648, 0.924, 17.349], [10.545, 6.851, 12.665], [5.476, 5.121, 16.7], [10.335, 9.766, 11.684], [10.646, 2.273, 16.543], [10.782, 9.082, 16.626], [9.168, 5.674, 15.633], [5.346, 3.521, 18.806], [3.866, 8.407, 14.675]]}, "notes_on_the_results": {"known_limit": "Where our DFT code holds a lanthanide's 4f shell in the core, it uses pslibrary's PAW files with an added f projector. That projector was set by agreement with VASP, so a repeat in VASP isn't wholly independent. "}, "run_times": ["melt and quench of 2 cells with the learned potential PET-MAD, 64 runs (154 atoms): 1,965 to 4,939 s each on 4 vCPUs (AMD EPYC, Intel Xeon).", "r²SCAN relaxation in our DFT code, 126 runs (154 atoms): 100 to 594 s each on 16 vCPUs (AMD EPYC, Intel Xeon).", "HSE06 single point in our DFT code, 4 runs (154 atoms): 413 to 609 s each on 16 vCPUs (AMD EPYC)."]}